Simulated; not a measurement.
{"formula": "Mg2In2Te5", "space_group": "P-3m1", "property": "orbital make-up of the electronic states", "method": {"name": "r²SCAN+rVV10, with Löwdin's projections of the states", "program": "our DFT code", "known_error": "In our tests on 61 crystals, our DFT code and VASP agreed within 0.05 eV on a centre and 1 point on a share nine times in ten, but another choice of orbitals often changes a share by 10 to 60% of itself, and typically moves a centre by 0.1 eV, or by 0.3 for an early metal's d and 0.7 for a metal's p."}, "notes": ["Our DFT code projects the states on free atoms' orbitals, made orthogonal by Löwdin's method, and our own script averages over energy, so counts and shares are approximate.", "A shell's centre is the mean energy of the middle 80% of its filled states, over all its element's atoms, and its marks are the means around their 10% and 90% points. Its count includes its share of the bonds, so a formally empty shell has one too.", "Energies are from the valence-band top, and states are counted down to −17 eV. A shell may have gaps between its marks, so its centre is a mean and needn't be a level. Weight in a distant band can pull a mark far out, and the centre too.", "The shares of the highest filled and the lowest empty state are means over any states that are degenerate with them. Those within 0.3 eV can differ, since a flatter band nearby can outweigh that state.", "The rest of the states lies in shells that aren't named, such as most elements' outer s, or in no orbital, as between the atoms. Most metals' empty p shells aren't projected on, so their neighbours' counts and shares take in part of that weight.", "These states are calculated without spin–orbit coupling, which would split In 5p and Te 5p.", "The remaining notes are on the crystal's structure and ground state.", "Without spin–orbit coupling, a narrow gap in r²SCAN+rVV10 of a compound of Sb, Te, Hg or Tl can be too wide as well as too narrow.", "With spin–orbit coupling a gap in r²SCAN+rVV10 is usually too narrow, so it needn't be nearer the real one than the gap without."], "caution": "The crystal's structure or ground state is in some doubt; see the notes after the results.", "values": {"filled_shells": {"In 5s": {"electrons_per_atom": 1.1, "centre_eV": -6.25, "lower_mark_eV": -11.4, "upper_mark_eV": -3.9}, "In 5p": {"electrons_per_atom": 1.7, "centre_eV": null, "lower_mark_eV": null, "upper_mark_eV": -1.7}, "Te 5s": {"electrons_per_atom": 1.8, "centre_eV": -10.75, "lower_mark_eV": -11.7, "upper_mark_eV": -7.9}, "Te 5p": {"electrons_per_atom": 4.7, "centre_eV": -2.19, "lower_mark_eV": -4.5, "upper_mark_eV": -0.6}}, "shares_within_0.3_eV_of_the_valence_band_top_percent": {"Te 5p": 96, "In 5p": 1, "the rest": 2}, "shares_within_0.3_eV_of_the_conduction_band_bottom_percent": {"Te 5p": 42, "In 5s": 38, "Te 5s": 5, "In 5p": 4, "the rest": 11}, "shares_of_the_highest_filled_state_percent": {"Te 5p": 97, "In 5p": 1, "the rest": 2}, "shares_of_the_lowest_empty_state_percent": {"In 5s": 43, "Te 5p": 22, "Te 5s": 20, "In 5p": 10, "the rest": 5}}, "structure": {"cell": {"a": 4.343, "c": 17.788}, "sites": [["Mg", "2d", "1/3", "2/3", 0.0967], ["In", "2d", "1/3", "2/3", 0.6706], ["Te", "1a", 0, 0, 0], ["Te", "2d", "1/3", "2/3", 0.4049], ["Te", "2d", "1/3", "2/3", 0.8228]], "relaxed_in": "r²SCAN+rVV10", "starting_structure": "a calculated one, made by putting other elements into a structure from the Materials Project or the Crystallography Open Database and relaxing it with the learned potential PET-OMat"}, "ground_state": {"method": "r²SCAN+rVV10", "program": "our DFT code", "energy_above_hull_meV_per_atom": 20, "magnetic_order": "none"}, "notes_on_the_results": {"notes": ["Part of In 5p lies far down, among the s bands, which pull its lower mark down to −11.3 eV, and can pull its centre too, which comes out at −4.69 eV, so neither is given as a value.", "The remaining notes are on the crystal's structure and ground state.", "The crystal's relaxation moved far from the starting structure."]}, "run_times": {"this_property": ["Our DFT code, r²SCAN+rVV10 single point with density of states (9 atoms, 192 k-points, 900-point k-mesh for the density of states): 19 s on 16 vCPUs (AMD EPYC)."]}}